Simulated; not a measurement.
{"material": "amorphous SiO₂/largely crystalline HfO₂ with an oxide layer of 75% Zr and 25% Gd", "family": "dipole layers between amorphous silica and largely crystalline hafnia", "design": {"dopant": "Gd", "codopant": "Zr", "share": 75}, "added_cations_1e14_per_cm2": {"Gd": 1.81, "Zr": 5.44}, "method": "Learned potentials made this structure. NEP89 quenched the two films, and PET-MAD relaxed them, and then, with every mass set to 25 u, melted the middle of the stack at 5000 K, held it at 3200 K for 4.5 ps, cooled it to 1400 K in 9 ps and then to 100 K, and relaxed it. r²SCAN in VASP at 420 eV (PAW, Γ point, dipole correction) then relaxed it for up to 12 steps, towards 0.12 eV/Å. Atoms tagged 0 stayed where the potentials put them, and those tagged 2 moved as one body. A threshold shift is the vacuum step of a blank, which is the same stack with a layer of HfO₂, less this stack's. The learned potential is poor for open 4f shells, so it melted Y in place of Gd, and only the DFT relaxation tells the two apart. There Gd is trivalent, with its 4f electrons held in the core, so their levels are left out of the gap. Our DFT code has no PAW file of Eu, Gd or Yb with 4f in the core, so VASP calculated these cells. The undoped ones are our DFT code's.", "check_against_measurements": "This method missed its check: for six elements, differences between mean shifts were 0.32 V off, where 0.25 was allowed and predicting no change gives 0.44. That supports a large change's direction, and not its size. The other quantities are unchecked. Measured with Gd alone, in other stacks: about −0.35 V from a cap of unknown dose, though +0.11 V without the gate's silicon overlayer (Caraveo-Frescas et al., Applied Physics Letters, 2012). No measured shift was compared for Zr.", "limits": "There is no silicon channel, gate metal or fixed charge, and the layer was put at the interface by hand. The potentials have no explicit long-range electrostatics. PET-MAD's energies favour large dipoles more than r²SCAN's do, so it probably exaggerates differences between layers. The slab's free faces can set its gap. The melt's height is fixed by an assumed volume for each oxide, which the added thickness mostly repeats.", "note": "This is one small glass. Its step scatters from glass to glass by 0.6 to 1.2 V, depending on the layer, so only the mean of many is a prediction. A state's shares are of its weight inside VASP's PAW spheres, and another division would give other shares.", "zero_of_the_shifts": "The blank only adds HfO₂ to HfO₂, which should shift nothing, yet its vacuum step lies 0.26 ± 0.05 V from that of the stack with no layer, for an unknown cause. So the zero of these shifts is unsure by about that much, and those from the blank were mostly more negative than the measured ones. This layer's mean shift is negative from the blank and positive from the stack with no layer, so the calculation doesn't show which way it moves a threshold.", "threshold_shift_of_all_cells_V": {"mean": -0.094, "standard_error": 0.072, "cells": 128, "mean_from_the_stack_with_no_layer": 0.171}, "r2SCAN": {"vacuum_step_hafnia_less_silica_eV": -0.955, "slab_gap_eV": 3.897, "highest_filled_state_shares": {"O": 0.94, "Si": 0.0, "Hf": 0.06, "Zr": 0.0, "Gd": 0.0}, "lowest_empty_state_shares": {"O": 0.19, "Si": 0.01, "Hf": 0.07, "Zr": 0.73, "Gd": 0.01}, "threshold_shift_V": -0.685, "largest_force_left_eV_per_angstrom": 0.239, "dopants": {"Gd": {"effective_coordination_number": 5.71, "oxygen_bond_angstrom": 2.31, "share_of_its_oxygens_on_Si": 0.58, "share_of_its_oxygens_on_Hf": 0.42}, "Zr": {"effective_coordination_number": 4.67, "oxygen_bond_angstrom": 2.032, "share_of_its_oxygens_on_Si": 0.48, "share_of_its_oxygens_on_Hf": 0.39}}, "Si_O_Si_bridges": 40, "oxygens_on_one_Si": 16, "O_O_bonds": 0}, "HSE06_on_that_structure": {"slab_gap_eV": 4.951}, "structure_from_the_learned_potentials": {"cell_angstrom": [10.5, 10.5, 29.0], "elements": "O O Si O Si O Si O O O O Si O Si O O Si O O O O O O Si O O O O Si O O O Si Si Si O O Si O O Si O Si O O Si Si O O Si O Si Si O Si Si O O O O O O O O O O O Si O O Si Si O O Hf Hf O O O Hf Hf O O O O Hf Hf O Hf O Hf Hf O O O O O O O Hf Hf O O O O O O O O O Hf Hf O O O Hf Hf O O Hf O Hf O O O O Hf O Hf Hf O Hf Hf O O O O O Hf O Hf O O O Zr O O O Zr O Zr O Zr O O O Gd Gd O O O Zr O Zr O O O", "tags": "00001100111011010101000000110000100001011011001110101111010001100100101011122122111212212221211121221111211112211212122221222111222112221212122111111111111111111111111", "positions_angstrom": [[2.664, 7.051, 7.44], [5.564, 3.476, 7.912], [6.219, 0.589, 6.942], [2.446, 10.055, 8.852], [5.654, 2.592, 11.296], [7.808, 9.873, 9.988], [6.163, 3.412, 6.411], [1.375, 8.033, 5.408], [10.313, 6.926, 14.805], [6.906, 6.32, 10.266], [7.773, 6.598, 12.987], [8.824, 4.387, 7.229], [5.436, 5.604, 12.609], [8.6, 2.733, 11.646], [7.292, 1.156, 8.054], [1.31, 5.391, 10.619], [5.41, 6.345, 5.918], [3.672, 6.868, 9.896], [6.736, 7.254, 5.608], [10.443, 9.88, 10.075], [0.376, 8.959, 7.659], [8.032, 5.595, 7.909], [9.531, 3.603, 8.47], [0.558, 3.048, 8.492], [3.46, 4.846, 8.49], [6.916, 9.828, 6.207], [5.078, 2.204, 12.776], [0.904, 10.384, 16.354], [0.179, 8.973, 6.061], [4.008, 6.889, 5.224], [3.392, 2.081, 8.512], [5.607, 4.732, 5.594], [0.857, 3.958, 11.252], [7.649, 8.38, 6.399], [3.836, 6.4, 8.367], [9.908, 4.815, 6.089], [5.872, 1.86, 5.945], [9.106, 9.104, 10.598], [5.21, 6.528, 7.516], [1.333, 7.829, 9.812], [1.152, 6.242, 15.382], [7.77, 8.082, 8.01], [6.532, 6.601, 11.872], [9.056, 7.554, 10.056], [9.162, 8.438, 5.762], [3.307, 0.58, 7.889], [7.928, 6.834, 9.063], [9.721, 3.88, 11.591], [8.652, 1.761, 12.967], [0.934, 4.253, 5.983], [4.667, 3.446, 10.362], [4.21, 3.451, 8.776], [7.455, 0.896, 9.646], [7.065, 3.4, 11.752], [1.066, 9.222, 9.086], [9.958, 9.873, 16.788], [0.987, 2.714, 5.362], [6.087, 1.265, 10.47], [1.383, 4.032, 7.513], [1.86, 5.415, 5.35], [4.829, 0.07, 7.638], [1.078, 2.928, 9.996], [8.605, 1.839, 10.299], [2.594, 0.757, 6.434], [7.766, 3.491, 6.43], [1.642, 3.525, 12.545], [0.278, 0.039, 5.554], [2.464, 6.873, 5.82], [5.746, 8.002, 12.017], [0.528, 1.597, 7.743], [2.18, 6.765, 10.641], [1.073, 1.298, 6.213], [4.796, 3.372, 20.064], [0.189, 5.65, 18.247], [9.264, 5.556, 19.627], [2.537, 8.784, 23.356], [1.067, 8.787, 21.962], [4.047, 1.428, 18.147], [9.038, 8.795, 21.755], [2.539, 1.782, 23.355], [8.948, 9.099, 19.618], [10.281, 0.005, 20.195], [7.406, 10.281, 19.833], [1.392, 0.035, 23.776], [2.874, 1.417, 14.624], [2.538, 5.28, 23.353], [10.455, 3.533, 22.24], [4.154, 10.175, 15.822], [7.792, 5.286, 23.34], [3.836, 7.033, 23.725], [5.201, 7.034, 22.25], [3.105, 2.028, 19.806], [3.835, 0.033, 23.731], [7.939, 7.281, 19.643], [7.281, 7.567, 16.486], [3.692, 9.427, 13.048], [9.038, 1.784, 21.758], [6.884, 2.558, 15.665], [1.07, 5.283, 21.957], [5.199, 0.034, 22.252], [6.524, 6.822, 18.343], [7.83, 5.155, 18.244], [4.721, 0.028, 20.14], [2.294, 3.845, 19.732], [3.784, 8.788, 21.77], [5.196, 6.903, 20.068], [10.388, 7.282, 20.119], [1.255, 1.764, 18.833], [2.787, 5.13, 17.721], [6.314, 8.785, 21.956], [5.202, 3.533, 22.249], [2.627, 0.795, 16.678], [10.041, 3.649, 20.033], [6.316, 1.782, 21.963], [0.814, 4.714, 15.82], [10.457, 7.034, 22.238], [3.859, 5.18, 19.513], [9.089, 7.038, 23.708], [6.646, 0.032, 23.774], [7.791, 8.786, 23.341], [9.042, 5.286, 21.755], [3.934, 8.65, 19.605], [1.391, 3.534, 23.776], [9.087, 0.037, 23.718], [3.788, 1.781, 21.769], [2.702, 6.95, 19.7], [1.231, 7.495, 18.439], [10.001, 8.509, 17.747], [7.793, 1.783, 23.345], [10.453, 0.037, 22.242], [3.836, 3.53, 23.725], [6.138, 0.989, 18.878], [9.637, 1.745, 19.286], [6.316, 5.286, 21.955], [6.646, 3.538, 23.771], [1.394, 7.032, 23.771], [5.093, 8.299, 17.912], [9.086, 3.536, 23.711], [1.14, 3.812, 17.884], [3.788, 5.28, 21.769], [7.934, 3.483, 17.017], [1.07, 1.785, 21.96], [6.648, 7.036, 23.769], [9.194, 0.281, 17.884], [4.139, 7.454, 13.119], [6.521, 0.082, 17.241], [7.572, 2.403, 18.76], [2.522, 5.992, 14.491], [3.924, 5.946, 16.221], [5.2, 5.428, 17.828], [5.861, 9.151, 16.134], [2.465, 7.136, 12.149], [4.402, 0.451, 13.877], [4.427, 4.36, 15.164], [2.165, 2.71, 16.582], [1.864, 7.192, 16.521], [6.258, 3.895, 14.085], [2.349, 3.583, 14.529], [9.779, 2.933, 17.436], [6.428, 10.109, 14.243], [9.081, 9.684, 15.389], [8.364, 6.741, 14.878], [7.877, 4.946, 15.381], [8.324, 10.436, 13.701], [8.951, 9.298, 12.227], [4.828, 7.451, 15.116], [2.391, 9.246, 18.544]]}, "structure_after_r2SCAN": {"cell_angstrom": [10.5, 10.5, 29.0], "elements": "O O Si O Si O Si O O O O Si O Si O O Si O O O O O O Si O O O O Si O O O Si Si Si O O Si O O Si O Si O O Si Si O O Si O Si Si O Si Si O O O O O O O O O O O Si O O Si Si O O Hf Hf O O O Hf Hf O O O O Hf Hf O Hf O Hf Hf O O O O O O O Hf Hf O O O O O O O O O Hf Hf O O O Hf Hf O O Hf O Hf O O O O Hf O Hf Hf O Hf Hf O O O O O Hf O Hf O O O Zr O O O Zr O Zr O Zr O O O Gd Gd O O O Zr O Zr O O O", "tags": "00001100111011010101000000110000100001011011001110101111010001100100101011122122111212212221211121221111211112211212122221222111222112221212122111111111111111111111111", "positions_angstrom": [[2.664, 7.051, 7.44], [5.564, 3.476, 7.912], [6.219, 0.589, 6.942], [2.446, 10.055, 8.852], [5.786, 2.768, 11.244], [7.849, 9.912, 10.027], [6.163, 3.412, 6.411], [1.375, 8.033, 5.408], [10.804, 7.03, 14.3], [6.922, 6.252, 10.145], [7.864, 6.332, 12.823], [8.824, 4.387, 7.229], [5.414, 5.728, 12.398], [8.735, 2.892, 11.453], [7.292, 1.156, 8.054], [1.517, 5.455, 10.702], [5.41, 6.345, 5.918], [3.73, 6.943, 9.873], [6.736, 7.254, 5.608], [10.473, 9.875, 10.074], [0.376, 8.959, 7.659], [8.032, 5.595, 7.909], [9.531, 3.603, 8.47], [0.558, 3.048, 8.492], [3.46, 4.846, 8.49], [6.916, 9.828, 6.207], [5.304, 2.519, 12.781], [1.462, 10.747, 16.049], [0.179, 8.973, 6.061], [4.008, 6.889, 5.224], [3.392, 2.081, 8.512], [5.607, 4.732, 5.594], [0.986, 4.022, 11.232], [7.649, 8.38, 6.399], [3.836, 6.4, 8.367], [9.908, 4.815, 6.089], [5.872, 1.86, 5.945], [9.136, 9.1, 10.602], [5.21, 6.528, 7.516], [1.316, 7.782, 9.705], [1.679, 6.506, 14.973], [7.77, 8.082, 8.01], [6.62, 6.591, 11.729], [9.051, 7.556, 10.06], [9.162, 8.438, 5.762], [3.307, 0.58, 7.889], [7.954, 6.831, 9.03], [9.83, 4.057, 11.424], [8.819, 2.031, 12.839], [0.934, 4.253, 5.983], [4.675, 3.489, 10.348], [4.21, 3.451, 8.776], [7.514, 0.928, 9.644], [7.22, 3.591, 11.501], [1.075, 9.218, 9.071], [10.578, 10.123, 16.505], [0.987, 2.714, 5.362], [6.194, 1.373, 10.511], [1.383, 4.032, 7.513], [1.86, 5.415, 5.35], [4.829, 0.07, 7.638], [1.154, 2.983, 9.969], [8.724, 1.858, 10.21], [2.594, 0.757, 6.434], [7.766, 3.491, 6.43], [1.709, 3.53, 12.535], [0.278, 0.039, 5.554], [2.464, 6.873, 5.82], [6.074, 8.097, 11.862], [0.528, 1.597, 7.743], [2.246, 6.892, 10.639], [1.073, 1.298, 6.213], [5.459, 3.752, 19.746], [0.674, 5.934, 17.831], [9.874, 5.869, 19.286], [3.257, 9.102, 22.985], [1.786, 9.105, 21.592], [4.786, 1.719, 17.849], [9.757, 9.113, 21.384], [3.259, 2.1, 22.985], [9.65, 9.396, 19.275], [11.001, 0.305, 19.844], [8.129, 10.593, 19.56], [2.111, 0.353, 23.406], [3.218, 1.598, 14.469], [3.258, 5.598, 22.983], [11.175, 3.851, 21.87], [4.654, 10.473, 15.673], [8.512, 5.603, 22.969], [4.556, 7.35, 23.355], [5.921, 7.352, 21.879], [3.861, 2.386, 19.453], [4.555, 0.351, 23.36], [8.606, 7.603, 19.173], [7.764, 7.71, 16.08], [4.032, 9.692, 12.788], [9.758, 2.102, 21.387], [7.467, 2.809, 15.528], [1.79, 5.6, 21.586], [5.919, 0.352, 21.882], [7.121, 7.019, 18.0], [8.36, 5.352, 18.018], [5.443, 0.296, 19.783], [2.978, 4.163, 19.304], [4.503, 9.106, 21.399], [5.887, 7.227, 19.728], [11.064, 7.536, 19.759], [2.028, 2.006, 18.422], [3.199, 5.866, 17.562], [7.033, 9.103, 21.586], [5.922, 3.851, 21.879], [3.147, 1.147, 16.539], [10.764, 3.949, 19.644], [7.035, 2.1, 21.593], [1.482, 4.985, 15.522], [11.176, 7.352, 21.868], [4.457, 5.566, 19.24], [9.808, 7.355, 23.337], [7.365, 0.35, 23.404], [8.51, 9.103, 22.971], [9.761, 5.604, 21.384], [4.549, 8.958, 19.254], [2.111, 3.852, 23.406], [9.806, 0.355, 23.348], [4.507, 2.099, 21.399], [3.337, 7.339, 19.527], [1.922, 7.647, 18.07], [10.692, 8.764, 17.443], [8.513, 2.101, 22.975], [11.173, 0.355, 21.872], [4.555, 3.848, 23.355], [6.862, 1.225, 18.539], [10.323, 2.02, 18.968], [7.035, 5.603, 21.585], [7.366, 3.856, 23.4], [2.114, 7.349, 23.4], [5.55, 8.374, 17.508], [9.806, 3.854, 23.34], [1.757, 4.149, 17.548], [4.507, 5.598, 21.399], [8.625, 3.733, 16.758], [1.789, 2.103, 21.59], [7.367, 7.354, 23.399], [9.825, 0.529, 17.615], [4.339, 7.7, 12.87], [7.158, 0.149, 16.999], [8.305, 2.633, 18.472], [3.098, 6.239, 14.142], [4.447, 6.334, 15.965], [5.706, 5.67, 17.553], [6.318, 9.344, 15.845], [2.518, 7.538, 12.053], [4.752, 0.655, 13.718], [5.056, 4.729, 15.017], [3.013, 3.162, 16.381], [2.303, 7.579, 16.032], [6.829, 4.186, 13.922], [3.034, 3.806, 14.214], [10.486, 3.154, 17.103], [6.827, 10.36, 14.013], [9.62, 9.912, 15.165], [8.853, 6.915, 14.489], [8.579, 5.16, 15.19], [8.714, 10.679, 13.58], [9.096, 9.262, 12.242], [5.225, 7.788, 14.786], [3.03, 9.493, 18.15]]}, "run_times": ["melt and quench of 2 cells with the learned potential PET-MAD, 64 runs (167 atoms): 2,199 to 8,080 s each on 4 vCPUs (AMD EPYC, Intel Xeon).", "r²SCAN relaxation in VASP, 128 runs (167 atoms): 835 to 5,429 s each on 16 vCPUs (AMD EPYC, Intel Xeon).", "HSE06 single point in VASP, 4 runs (167 atoms): 1,705 to 3,071 s each on 16 vCPUs (AMD EPYC, Intel Xeon)."]}